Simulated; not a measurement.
{"formula": "LiAgF6", "space_group": "R-3", "property": "refractive index and optical absorption", "method": {"name": "r²SCAN by independent particles, moved to HSE06's gap, without excitons, local fields, phonons or spin–orbit coupling", "program": "dft", "known_error": "In our tests on 54 crystals with direct gaps over 1.2 eV, it missed the refractive index measured below the gap by 3% on average, while Abbe numbers were about a quarter too high, and absorption near the edge was often only half the measured."}, "notes": ["If this gap lies between the filled and the empty d levels of Ag, excitations within that shell can absorb light far below it.", "The onsets share the error of HSE06's gap. In our one test on a compound with trivalent Cu, Ag or Au, the mixed-valent AgO, HSE06's gap was a few tenths of an eV narrower than the measured one, though it often overstates other metals' gaps between d levels.", "Coordinates of k are in the reciprocal axes of the conventional cell.", "The remaining notes are on the crystal's structure and ground state.", "In our tests on oxides and fluorides of Cu or Ag that is beyond divalent, the gap in r²SCAN was typically 45 to 65% narrower than HSE06's, which may itself be too wide."], "structure": {"cell": {"a": 4.937, "c": 13.52}, "sites": [["Li", "3a", 0, 0, 0], ["Ag", "3b", 0, 0, 0.5], ["F", "18f", 0.0121, 0.318, 0.5814]], "relaxed_in": "r²SCAN", "starting_structure": "a calculated one from the Alexandria database"}, "values": {"refractive_index_at_long_wavelengths": 1.99, "electronic_permittivity": 3.98, "refractive_index_at_589_nm": 2.12, "refractive_index_at_589_nm_by_polarisation": {"across c": 2.11, "along c": 2.14}, "birefringence_at_long_wavelengths": 0.028, "birefringence_at_589_nm": 0.037, "abbe_number": 10, "onset_of_direct_absorption_at_1_per_μm_eV": 3.46, "onset_above_band_gap_eV": 0.06, "onset_of_direct_absorption_at_10_per_μm_eV": 3.62, "direct_absorption_at_589_nm_per_μm": 0, "efficiency_of_an_ideal_solar_cell_0.5_μm_thick_by_direct_absorption_percent": 1.4}, "ground_state": {"method": "r²SCAN", "program": "dft", "energy_above_hull_meV_per_atom": 0, "magnetic_order": "none"}, "notes_on_the_results": {"notes": ["Every transition is moved up by 1.58 eV, which makes the least direct gap 3.42 eV, as in HSE06. The band gap in HSE06 is 3.40 eV, and without phonons nothing is absorbed between the two.", "The transition across r²SCAN's least direct gap, at a point near k = (0.45, −0.28, 0.93), is forbidden or nearly so: its Kane energy 2|p|²/m is under 0.01 eV. The first transition at that point whose mean Kane energy is 1 eV or more lies 2.39 eV higher.", "The polarisations' onsets lie close together: their spread, from where one reaches 1 per μm to where all do, is 0.01 eV.", "Up to 10 eV, the mean ε₂, smoothed by 0.1 eV, has peaks of 6.8 at 4.4 eV and 17 at 6.2 eV.", "In hindsight, the test on AgO probably shows no error of HSE06's."]}, "run_times": {"this_property": ["HSE06 single point with band energies (8 atoms, 100 k-points, bands at 6 k-points): 23 s on 16 vCPUs (Intel Xeon).", "r²SCAN single point with independent-particle optics (8 atoms, 200 k-points, 55 bands, k·p interpolation between the k-points): 24 s on 4 vCPUs (Intel Xeon).", "r²SCAN single point with independent-particle optics (8 atoms, 200 k-points, 1 k-point for the optics, 12 empty bands): 9 s on 4 vCPUs (Intel Xeon).", "Together these used 8.3 vCPU-minutes."]}}